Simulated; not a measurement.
{"formula": "Li5NiMn2O8", "space_group": "C2/m", "property": "magnetic ground state among collinear orders", "method": {"name": "r²SCAN+U (U = 2.4 eV on Ni and 1.7 eV on Mn)", "program": "dft", "known_error": "On oxides and halides with a U in our tests, it told rightly whether a magnet has a net moment or is an antiferromagnet in 158 of 184, missed measured ordered moments by 0.3 μB on average, and gave an order to 10 of 11 that really have none. Its competing phases and elements may have used any of our builds. Put on one zero, their energies agreed within 0.13 meV per atom in nine of ten, but about one magnetic run in fifty ended in another state."}, "notes": ["The moments are spins alone, and a site's is that within a sphere whose radius is about 0.4 of its atom's shortest bond.", "A label such as O1 counts that element's sites, in the structure's order.", "In our tests on oxides, the gap in r²SCAN with a U missed measured ones by 0.5 eV on average, and was about as often too wide as too narrow."], "caution": "Some of these results are doubtful; see the notes after them.", "values": {"magnetic_order": "ferromagnetic", "kind_of_order_is_decided_in_this_method": false, "net_moment_μB_per_formula_unit": 7.0, "magnetisation_T": 0.62, "site_moments_μB": {"Ni": 1.05, "Mn": 2.61, "O1": 0.06, "O3": -0.04}, "list_of_orders": [{"order": "parallel spins", "energy_meV_per_magnetic_atom": 0}, {"order": "spins opposed in none of the Mn–Mn pairs at 2.82 Å, none of the Mn–Ni pairs at 2.86 Å, all at 4.96 Å and all of the Mn–Mn pairs at 5.02 Å", "energy_meV_per_magnetic_atom": 0.4}, {"order": "spins opposed in half of the Mn–Mn pairs at 2.82 Å, 1/4 of the Mn–Ni pairs at 2.86 Å, 3/4 at 4.96 Å and half of the Mn–Mn pairs at 5.02 Å", "energy_meV_per_magnetic_atom": 5.2}, {"order": "spins opposed in all of the Mn–Mn pairs at 2.82 Å, half of the Mn–Ni pairs at 2.86 Å, half at 4.96 Å and none of the Mn–Mn pairs at 5.02 Å", "energy_meV_per_magnetic_atom": 12.7}, {"order": "Mn opposed to Ni (spins opposed in none of the Mn–Mn pairs at 2.82 Å, all of the Mn–Ni pairs at 2.86 Å, all at 4.96 Å and none of the Mn–Mn pairs at 5.02 Å)", "energy_meV_per_magnetic_atom": 22}]}, "structure": {"cell": {"a": 9.967, "b": 5.638, "c": 5.701, "beta": 124.48}, "sites": [["Li", "2a", 0, 0, 0], ["Li", "2b", 0, 0.5, 0], ["Li", "2c", 0, 0, 0.5], ["Li", "4e", 0.25, 0.25, 0], ["Ni", "2d", 0, 0.5, 0.5], ["Mn", "4f", 0.25, 0.25, 0.5], ["O", "4i", 0.2421, 0, 0.2636], ["O", "4i", 0.2501, 0, 0.7266], ["O", "8j", 0.0191, 0.2631, 0.2838]], "relaxed_in": "r²SCAN+U (U = 2.4 eV on Ni and 1.7 eV on Mn)", "starting_structure": "a calculated one from the Materials Project"}, "ground_state": {"method": "r²SCAN+U", "program": "dft", "energy_above_hull_meV_per_atom": 34}, "notes_on_the_results": {"notes": ["By their coarse meshes of k-points, the list's energies can be several meV off.", "The magnetic order is undecided, since the lowest states are too close to rank with confidence. One of them has opposed spins and no net moment, and the values are for another.", "This is the lowest state found from 11 collinear starts. The list's distances and energies, per Ni or Mn atom, are from rougher runs with fewer k-points, on the structure relaxed from parallel spins. With the full k-points, and relaxed only where that promised a gain, the best other state lies 0.4 meV per Ni or Mn atom higher. The gap depends on the order: in r²SCAN+U and on the same k-points, another state, with opposed spins and no net moment, has a gap that is 0.32 eV wider. The list leaves out further states, from +9.9 up.", "The electrons with a U may settle in several states, and this is the lowest that a search found in this cell. A run that starts from free atoms' orbitals, with high parallel spins, ends instead in a metal. That lies 53 meV per atom above the lowest state that a search of the orbitals finds, with both on a starting guess that a learned potential had relaxed and DFT hadn't."]}}